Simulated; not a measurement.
{"formula": "Ca3GeO", "space_group": "Pnma", "property": "Seebeck coefficient against doping and temperature", "of": {"carriers": "holes"}, "method": {"name": "Boltzmann equation at a constant relaxation time, on HSE06's bands with spin–orbit coupling, as our own script fitted them to its levels and r²SCAN's", "program": "The DFT code and BoltzTraP2 26.3.1", "known_error": "In our tests on 16 doped crystals with gaps under 1 eV in r²SCAN, it missed 66 measured coefficients by 20 μV/K in the median, and nine in ten by under 70. Our checks add no k-points between the lines that a note describes, so a value can occasionally be off by several times what they show, above all where many bands cross near an edge, as in a supercell."}, "notes": ["Each mass is that of one parabolic band with as many holes and the same conductivity or Seebeck coefficient. Those are of the holes alone, and count the undoped crystal's own among them.", "The values without an axis are for grains of all orientations side by side.", "While one sign of carrier conducts, the coefficient depends on how the relaxation time changes with energy, and not on its length. The second set of values has scattering in proportion to the density of states, which in doped crystals missed measurements by more, nearly always falling short, and sometimes had the wrong sign.", "Doping only moves the Fermi level in the static crystal's bands, which is crude at 10²¹ per cm³. Phonon drag and polarons are left out, and whether the crystal can be so doped or so heated isn't calculated."], "caution": "Some of these results are doubtful; see the notes after them.", "values": {"net_doping_per_cm3": [1e+18, 1e+19, 1e+20, 1e+21], "seebeck_coefficient_microvolt_per_K": {"300 K": [354, 177, 74, null], "600 K": [476, 287, 137, 51], "900 K": [334, 357, 190, 75]}, "seebeck_coefficient_with_scattering_by_density_of_states_microvolt_per_K": {"300 K": [271, null, 24, null], "600 K": [381, 195, 59, -4], "900 K": [262, 255, 96, 0]}, "seebeck_coefficient_by_axis_microvolt_per_K": {"a": {"300 K": [354, 178, 74, null], "600 K": [477, 288, 139, 52], "900 K": [332, 359, 192, 77]}, "b": {"300 K": [null, null, 73, null], "600 K": [null, null, 136, 49], "900 K": [335, 356, 188, 73]}, "c": {"300 K": [354, 178, 74, null], "600 K": [476, 287, 137, 51], "900 K": [335, 358, 190, 75]}}, "conductivity_over_relaxation_time_1e18_per_ohm_m_s": {"300 K": [null, 1.3, 11, null], "600 K": [0.12, 1.2, 10, 67], "900 K": [0.16, 1.0, 9.3, 63]}, "conductivity_over_relaxation_time_by_axis_1e18_per_ohm_m_s": {"a": {"300 K": [0.14, 1.3, 10, null], "600 K": [0.12, 1.1, 10, 68], "900 K": [0.16, 1.0, 9.3, 64]}, "b": {"300 K": [null, null, 11, null], "600 K": [null, null, 10, 67], "900 K": [0.16, 1.0, 9.5, 62]}, "c": {"300 K": [0.14, 1.3, 11, null], "600 K": [0.12, 1.1, 10, 67], "900 K": [0.16, 1.0, 9.3, 62]}}, "undoped_seebeck_coefficient_microvolt_per_K": {"300 K": null, "600 K": null, "900 K": 23}, "undoped_seebeck_coefficient_with_scattering_by_density_of_states_microvolt_per_K": {"300 K": null, "600 K": null, "900 K": null}, "undoped_seebeck_coefficient_by_axis_microvolt_per_K": {"a": {"300 K": null, "600 K": null, "900 K": 17}, "b": {"300 K": null, "600 K": null, "900 K": null}, "c": {"300 K": null, "600 K": null, "900 K": 24}}, "undoped_conductivity_over_relaxation_time_1e18_per_ohm_m_s": {"300 K": null, "600 K": 0.0076, "900 K": 0.12}, "undoped_conductivity_over_relaxation_time_by_axis_1e18_per_ohm_m_s": {"a": {"300 K": 4.4e-06, "600 K": 0.0075, "900 K": 0.12}, "b": {"300 K": null, "600 K": null, "900 K": 0.12}, "c": {"300 K": 4.4e-06, "600 K": 0.0074, "900 K": 0.12}}, "undoped_carriers_of_each_sign_per_cm3": {"300 K": 16000000000000.0, "600 K": 3.2e+16, "900 K": 5.9e+17}, "fermi_level_below_the_valence_band_top_eV": {"300 K": [-0.03, 0.04, 0.18, 0.5], "600 K": [-0.14, -0.01, 0.16, 0.49], "900 K": [-0.26, -0.09, 0.12, 0.46]}, "conductivity_mass_in_electron_masses": {"300 K": [null, 0.21, 0.27, null], "600 K": [0.24, 0.24, 0.28, 0.42], "900 K": [0.27, 0.28, 0.3, 0.45]}, "seebeck_mass_in_electron_masses": {"300 K": [0.34, 0.36, 0.55, null], "600 K": [0.44, 0.46, 0.58, 0.85], "900 K": [0.54, 0.55, 0.63, 0.87]}, "highest_power_factor_over_relaxation_time_1e10_W_per_m_K2_s": {"300 K": null, "600 K": 21, "900 K": 40}, "doping_at_that_power_factor_per_cm3": {"300 K": null, "600 K": 3e+20, "900 K": 4e+20}, "seebeck_coefficient_at_that_power_factor_microvolt_per_K": {"300 K": null, "600 K": 95, "900 K": 117}, "with_a_coefficient_of_at_least_100_microvolt_per_K": {"highest_power_factor_over_relaxation_time_1e10_W_per_m_K2_s": {"300 K": null, "600 K": 21}, "doping_at_that_power_factor_per_cm3": {"300 K": null, "600 K": 2e+20}, "seebeck_coefficient_at_that_power_factor_microvolt_per_K": {"300 K": null, "600 K": 101}}, "gap_of_these_bands_eV": 0.65}, "structure": {"cell": {"a": 6.649, "b": 9.413, "c": 6.669}, "sites": [["Ca", "4c", 0.002, 0.25, 0.0383], ["Ca", "8d", 0.2351, 0.0195, 0.7351], ["Ge", "4c", 0.4933, 0.25, 0.9989], ["O", "4a", 0, 0, 0]], "relaxed_in": "r²SCAN", "starting_structure": "a calculated one from the Alexandria database"}, "ground_state": {"method": "r²SCAN", "program": "dft", "energy_above_hull_meV_per_atom": 0, "magnetic_order": "none"}, "notes_on_the_results": {"notes": ["The bands are r²SCAN's, corrected by a fit to HSE06's own levels at 35 k-points. Near the edges the fit misses a point that is left out of it by about 3 meV, on average.", "The bands have a gap of 0.65 eV, against a gap of 0.38 eV in r²SCAN with spin–orbit coupling. HSE06 was made self-consistent on a thin k-mesh, which can widen a narrow gap by about 0.05 eV.", "Within 0.3 eV of their top, the valence bands have maxima at Γ (one valley), at Γ (one valley, 0.02 eV lower) and at Γ (one valley, 0.17 eV lower).", "The sums count the calculated bands' states within 1.2 eV of the band edges, with BoltzTraP2's limit on the Fermi function's argument (fd._FD_XMAX) set to 60. For the second set, our script finds the mean squared velocity at each energy in bins of 0.005 meV, on up to eight randomly shifted k-meshes.", "BoltzTraP2 interpolated the bands from 659 k-points that symmetry leaves distinct, and misses further points near the edges by about 2 meV. The crystal's lattice planes lie up to 9.4 Å apart, so each k-point near a band edge was put on a line of 12 across the zone, at right angles to those planes. As a check, the sums were repeated with lines of half as many, and with a Fourier series that is smoother from one line to the next, each time with other random shifts. That changes the given tables of Seebeck coefficients and conductivities by 5% or less, with a coefficient's size taken as at least 86 μV/K and at most 500. Any that it changes by over 5%, or doesn't give, is null, as is an axis's coefficient wherever its conductivity is. So is any mass or power factor that rests on one, or itself changes by over 10%, or whose best doping isn't settled.", "The undoped crystal's own electrons and holes change the coefficient by 10 μV/K or more up to 10¹⁸ per cm³ at 900 K, and the second set's often at heavier doping and lower temperature too. Those values hang on the gap, and on giving electrons and holes the same relaxation time.", "The undoped values hang on the gap, and the coefficient above all on the assumption that electrons and holes have the same relaxation time. At 300 and 600 K they hold only for a perfect crystal, since a real one's defects can outnumber so few carriers.", "The highest power factor is sought among the dopings of 10¹⁷ to 10²¹ per cm³ that give the coefficient the carriers' own sign, and leave the Fermi level within 0.5 eV of the gap. At 600 K its coefficient is under 100 μV/K in size, so the carriers' own conduction of heat would leave a poor thermoelectric.", "The remaining notes are on the crystal's structure and ground state.", "In r²SCAN, a gap as narrow as this crystal's is often half the real one, or less."]}, "run_times": {"this_property": ["r²SCAN+SOC single point with band energies, 6 runs (20 atoms, 54 k-points): from 26 s (bands at 5 k-points) to 94 s (bands at 72 k-points) on 16 vCPUs (AMD EPYC), summing to 5.5 min.", "Gaussian-process model of a hybrid's correction to the bands, 3 runs: 1 to 2 s each on 4 vCPUs (AMD EPYC), summing to 4 s.", "HSE06+SOC single point with band energies, 3 runs (20 atoms, 8 k-points, light settings): from 1.8 min to 2.1 min (both of those: bands at 9 k-points) on 32 vCPUs (AMD EPYC), summing to 5.8 min.", "r²SCAN+SOC single point with band energies, 7 runs (20 atoms, 54 k-points): from 76 s to 3.5 min (both of those: bands at 67 k-points) on 16 vCPUs (Intel Xeon), summing to 20 min.", "BoltzTraP2, band interpolation and Boltzmann transport, 3 runs (20 atoms, 12 bands): from 13 s to 19 s (both of those: 659 irreducible k-points) on 4 vCPUs (AMD EPYC), summing to 50 s.", "BoltzTraP2, band interpolation and search for valleys (20 atoms, 12 bands, 199 irreducible k-points): 6 s on 4 vCPUs (AMD EPYC).", "Together these used 9.9 vCPU-hours."]}}